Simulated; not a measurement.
{"step": "MoO(NH)Cl* + H* → MoO(NH)* + HCl*", "face": "β-Mo₂N(001)", "about": "Part of a network of reactions for the thermal atomic layer deposition of Mo2N on itself. The slab was cut from the crystal at rev-vdW-DF2's lattice (a = 4.244, c = 7.987 Å), and is 10.3 Å thick, with its lowest 67% of atoms held and Mo and N outermost. In rev-vdW-DF2 it had the lowest surface energy of 12 endings with the film's own formula, of 8 low-index faces that aren't polar, each in its smallest cell. In rev-vdW-DF2's tests of this slab with Cl, CO and an adatom, a finer k-mesh than the energies' moved an energy of adsorption by up to 0.03 eV (1.3%), a wider cell (where the site was the same) by 0.01 eV (0.4%), and more held layers by 0.01 eV (0.6%), where the percentages are of those energies' mean size. In rev-vdW-DF2 3.5% of the bulk crystal's phonon modes are imaginary, down to 125i cm⁻¹, so it may distort, though this slab didn't. By that functional's static energies this ending would take up more N wherever the film is stable, so a lone fragment here binds to a face that would probably be partly covered. Vibrations are taken on a rigid slab, so by the reduced mass the stretch of a bond to one of its N, other than H's, can be a quarter or more too low. The film is taken to be this form of the crystal, though it may grow in another, or be amorphous.", "method": "Plane-wave PAW DFT in our DFT code. rev-vdW-DF2 made the structures and vibrations, from starts that learned potentials proposed, and r²SCAN+rVV10, optB88-vdW and RPBE are single points on those structures. optB88-vdW is close kin to rev-vdW-DF2, so their agreement shows little, and RPBE has no dispersion, so it binds large fragments too weakly. A star marks what is adsorbed. Each fragment is alone in its cell on a clean face, where a film that grows is crowded and rough. Energies are electronic, with no zero-point energy unless they say so. The slab is Mo72N36, with its lowest 72 atoms held, in a cell of 1.08 nm² by 27.5 Å, with a dipole correction. Its k-mesh is 2×2 shifted for structures and 3×3 shifted for energies, which are extrapolated from a Gaussian smearing of 0.2 eV. Each energy had a search for lower electronic states. rev-vdW-DF2's also tested for a magnet, and the other methods have spin only where it found one. Reactants and products are each at their lowest found, and apart, from runs that aren't among those timed here.", "search": "The learned potential PET-MAD began 36 scans and 80 guesses with the bonds half made, and refined the lowest.", "known_errors": ["Against 9 binding energies of H, O and small molecules on Ru, Rh and Ir, derived from measurements, the mean absolute error was 0.33 eV (29% of the mean size) in rev-vdW-DF2, 0.49 (43%) in r²SCAN+rVV10, 0.33 (29%) in optB88-vdW and 0.29 (25%) in RPBE. In rev-vdW-DF2, all of them were too strong. RPBE's error is mostly that of NH₃ and two alkanes, which it binds too weakly or not at all. In rev-vdW-DF2, 7 differences between them of over 0.2 eV (0.61 on average) were 25% off, and 100% had the right sign. So rev-vdW-DF2 missed our pass mark (0.2 eV and 25%, with differences under 50% off and 85% right in sign). Trends between faces are barely tested. No measured case had a halogen, a precursor or a large ligand, or was on Mo or a compound.", "In all 26 whole reactions that were checked against tabulated enthalpies (of metal halides, carbonyls and RuO₄), all four methods put the way from the gaseous precursor to the film too far uphill, by a mean 1.6 to 1.9 eV a molecule (47% to 57% of the mean size). Their spread doesn't show this error, and how it's shared among the steps is unknown.", "A random 162 steps were searched again on PET-MAD alone, about three times as hard and from another seed. In rev-vdW-DF2 its top was over 0.1 eV lower (about 14% of a typical barrier) in 24, and that much higher in 11. Only 10 of the lower ones were converged saddles that lead to the products, and those were at most 0.5 eV lower.", "As a test of the program alone, VASP made r²SCAN+rVV10 single points on the same structures for 1099 steps of smaller fragments without spin. Its barriers differed from our DFT code's by a mean 0.004 eV (0.6% of their mean size), and by at most 0.03."], "outcome": "Its barrier is unknown, which doesn't show that the step is slow. The search with the potential found no path from these reactants to these products.", "reaction_energy_eV": {"rev-vdW-DF2": 1.54, "r²SCAN+rVV10": 1.6, "optB88-vdW": 1.52, "RPBE": 1.43, "range": "0.17 eV, 11% of their mean size (0.08 eV without RPBE)", "signs": "agree"}, "run_times": ["a search for a fragment's poses with the learned potential PET-MAD (113 atoms): 1,076 s on 16 vCPUs (Intel Xeon).", "a search for a step's saddles with the learned potential PET-MAD (114 atoms): 4,584 s on 16 vCPUs (Intel Xeon)."]}